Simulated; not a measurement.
{"formula": "Ca3Zn2Ge3", "space_group": "Cmcm", "property": "relaxed structure and formation energy", "method": {"name": "r²SCAN", "program": "dft", "known_error": "On alloys and other crystals with few anions or none in our tests, it missed measured formation enthalpies by 0.05 eV per atom and volumes by 1.5% on average. Its competing phases and elements may have used any of our builds. Put on one zero, their energies agreed within 0.13 meV per atom in nine of ten, but about one magnetic run in fifty ended in another state."}, "notes": ["A learned potential took the relaxation's first steps, and DFT finished it. No distortion of lower symmetry was looked for, except any that an order of spins or orbitals brings, so the crystal may be unstable against one.", "The hull is built from a list of measured and predicted phases of these elements, in the same method. Most of those were relaxed by a learned potential and then loosely by DFT, which in a few left the potential's cell as it was.", "The states at the Fermi level are averaged over about 0.1 eV.", "A label such as Ca1 counts that element's sites, in the structure's order.", "The formation energy is relative to fcc Ca, hcp Zn and diamond Ge.", "Our list of phases has no other structure of this formula, so none was compared."], "values": {"formation_energy_eV_per_atom": -0.608, "energy_above_hull_meV_per_atom": 49, "cohesive_energy_eV_per_atom": 3.21, "band_gap_eV": 0.0, "states_at_fermi_level_per_eV_per_atom": 0.08, "unenhanced_sommerfeld_coefficient_mJ_per_K2_per_mol_of_atoms": 0.19, "density_g_per_cm3": 4.53, "volume_Å3_per_atom": 21.46, "magnetic_order": "none", "dimensions_of_bonding": 3, "is_polar": false, "nearest_neighbours_Å": {"Ge–Ge": 2.58, "Zn–Ge": 2.58, "Ca–Ge": 3.07, "Ca–Zn": 3.08}, "neighbours": {"Ca1": "5 Ge (2 at 3.07, 2 at 3.11 and 1 at 3.19 Å), 4 Zn at 3.29 Å and 6 Ca (2 at 3.59 and 4 at 3.82 Å)", "Ca2": "4 Zn (2 at 3.08, 1 at 3.20 and 1 at 3.22 Å), 7 Ge at 3.09 to 3.32 Å and 4 Ca (1 at 3.59, 1 at 3.75 and 2 at 3.82 Å)", "Zn": "4 Ge (1 at 2.58, 2 at 2.61 and 1 at 2.68 Å) and 6 Ca at 3.08 to 3.29 Å", "Ge1": "2 Zn at 2.58 Å (122° apart) and 7 Ca (2 at 3.07, 4 at 3.14 and 1 at 3.19 Å)", "Ge2": "1 Ge at 2.58 Å, 3 Zn (2 at 2.61 and 1 at 2.68 Å) and 6 Ca at 3.09 to 3.32 Å"}, "shortest_distances_of_other_pairs_Å": {"Zn–Zn": 3.64}, "lowest_mixture_of_other_formulas": [{"formula": "CaZnGe", "space_group": "P6_3/mmc", "share_of_atoms": 0.75, "formation_energy_eV_per_atom": -0.624, "structure_is_from": "the Materials Project"}, {"formula": "CaGe", "space_group": "Cmcm", "share_of_atoms": 0.25, "formation_energy_eV_per_atom": -0.757, "structure_is_from": "the Materials Project"}], "energy_above_that_mixture_meV_per_atom": 49}, "structure": {"cell": {"a": 4.467, "b": 10.588, "c": 14.52}, "sites": [["Ca", "4c", 0, 0.1289, 0.25], ["Ca", "8f", 0, 0.4081, 0.1102], ["Zn", "8f", 0, 0.2906, 0.5945], ["Ge", "4c", 0, 0.8277, 0.25], ["Ge", "8f", 0, 0.1111, 0.0362]], "relaxed_in": "r²SCAN", "before_relaxation": {"source": "a calculated one from the Alexandria database", "space_group": "Cmcm", "cell": {"a": 4.497, "b": 10.703, "c": 14.63}, "sites": [["Ca", "4c", 0, 0.1308, 0.25], ["Ca", "8f", 0, 0.4104, 0.1106], ["Zn", "8f", 0, 0.2893, 0.5952], ["Ge", "4c", 0, 0.8317, 0.25], ["Ge", "8f", 0, 0.1116, 0.0366]]}}, "notes_on_the_results": {"notes": ["The relaxed crystal is itself among the listed phases, one from Alexandria.", "No moments survive from a start with parallel spins.", "It has no gap, as the valence and conduction bands overlap, by at least 0.53 eV."]}, "run_times": {"relaxation_and_ground_state": ["The learned potential PET-MAD, first guess at the structure, which DFT may not use (16 atoms): 8 s on 4 vCPUs (AMD EPYC).", "r²SCAN single point, 4 runs (16 atoms): from 18 s (30 k-points, spin-polarised) to 76 s (288 k-points) on 4 vCPUs (Intel Xeon), summing to 2.5 min.", "r²SCAN relaxation (16 atoms, 120 k-points, 6 steps): 68 s on 4 vCPUs (Intel Xeon Platinum 8488C).", "r²SCAN single point with band energies, 3 runs (16 atoms, 180 k-points): from 33 s (bands at 30 k-points) to 2.0 min (bands at 381 k-points) on 4 vCPUs, summing to 3.4 min.", "r²SCAN single point with band energies (16 atoms, 180 k-points, bands at 13 k-points): 8 s on 16 vCPUs (AMD EPYC).", "Together these used 31 vCPU-minutes."]}}